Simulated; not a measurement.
{"formula": "Ca5AgO6", "space_group": "C2/m", "property": "surface energy and band edges", "of": {"face": "(1 0 -1)", "termination": "O, with Ca5AgO4 at 0.18 Å beneath it as cut"}, "method": {"name": "r²SCAN on a slab, with HSE06 for the band edges that are marked so", "program": "dft", "known_error": "Magnets with a gap are untested, and on ten faces of other crystals ionisation energies were on average 0.8 eV too low in r²SCAN and 0.4 eV off in HSE06, and up to 1.7 and 1.1 too low."}, "notes": ["The slab was started in the crystal's magnetic order, and no other was tried at the face.", "The moments are sizes, for each element's outermost atoms, however deep those lie. Each is within a sphere whose radius is about 0.4 of its atom's shortest bond, so a change in that bond at the face changes the value by that alone.", "The cut breaks 15.1 Ca–O (2.29 to 2.47 Å) and 3.0 Ag–O (2.64 Å) bonds per nm², for the two new faces together.", "The slab's atoms weren't shaken in DFT, so any distortion that orders the orbitals at the face may have been missed. In our tests with a U on six faces whose ions have a choice of orbitals, shaking lowered two surface energies, by 12 and 23%.", "The slab is bare and stoichiometric. A learned potential (PET-OMat) chose its cut and starting positions, from which r²SCAN relaxed it, with its middle held. A reconstruction may have been missed.", "The remaining notes are on the crystal's structure and ground state.", "r²SCAN can choose the wrong magnetic order, or give one to a crystal that really has none."], "caution": "The crystal's structure or ground state is in some doubt; see the notes after the results.", "values": {"surface_energy_J_per_m2": 0.66, "ionisation_energy_eV": 4.24, "electron_affinity_eV": 3.62, "ionisation_energy_hse06_eV": 4.88, "electron_affinity_hse06_eV": 3.23, "gap_at_face_eV": 0.62, "tensile_surface_stress_averaged_over_directions_N_per_m": 1.9, "outer_atoms_move_out_from_slab_middle_A": {"O": 0.03}, "moment_within_spheres_of_topmost_atoms_μB": {"Ag": 0.36}, "their_moment_within_spheres_in_the_crystal_μB": {"Ag": 0.37}}, "structure": {"cell": {"a": 5.944, "b": 9.978, "c": 5.945, "beta": 112.01}, "sites": [["Ag", "2a", 0, 0, 0], ["Ca", "2d", 0, 0.5, 0.5], ["Ca", "4g", 0, 0.3359, 0], ["Ca", "4h", 0, 0.1619, 0.5], ["O", "4i", 0.2662, 0, 0.7306], ["O", "8j", 0.2445, 0.1669, 0.2465]], "relaxed_in": "r²SCAN", "starting_structure": "a calculated one from the Alexandria database", "slab": {"atoms": 192, "thickness_A": 19.7, "surface_cell": {"a": 9.98, "b": 13.3, "gamma": 90.0}}}, "ground_state": {"method": "r²SCAN", "program": "dft", "energy_above_hull_meV_per_atom": 40, "magnetic_order": "antiferromagnetic"}, "notes_on_the_results": {"notes": ["The remaining notes are on the crystal's structure and ground state.", "Without a U, the gap in r²SCAN of a compound with moments on an open d shell can be several times too narrow."]}, "run_times": {"this_property": ["The learned potential PET-OMat, first guess at the structure, which DFT may not use (24 atoms): 9 s on 4 vCPUs (Intel Xeon).", "The learned potential PET-OMat, screening and relaxations of candidate slabs, 5 runs: from 9 s (at most 96 atoms) to 3.7 min (at most 96 atoms, 12 faces) on 16 vCPUs (Intel Xeon), summing to 7.0 min.", "r²SCAN relaxation in a fixed cell, 6 runs (spin-polarised, cell with vacuum): from 96 s (96 atoms, 8 k-points, 5 steps) to 7.4 min (192 atoms, 6 k-points, 5 steps) on 16 vCPUs (AMD EPYC), summing to 22 min.", "r²SCAN single point, 12 runs (spin-polarised): from 20 s (24 atoms, 90 k-points) to 4.9 min (192 atoms, 9 k-points, cell with vacuum) on 16 vCPUs (AMD EPYC), summing to 22 min.", "r²SCAN single point with band energies, 4 runs (spin-polarised): from 12 s (24 atoms, 75 k-points, bands at 1 k-point) to 8.9 min (192 atoms, 9 k-points, bands at 12 k-points, cell with vacuum) on 16 vCPUs (AMD EPYC), summing to 23 min.", "r²SCAN single point with band energies (24 atoms, 30 k-points, bands at 1 k-point, spin-polarised): 38 s on 4 vCPUs (AMD EPYC).", "HSE06 single point with band energies (24 atoms, 30 k-points, bands at 6 k-points, spin-polarised): 39 s on 16 vCPUs (AMD EPYC).", "HSE06 single point, 3 runs (spin-polarised, cell with vacuum): from 6.6 min (96 atoms, 3 k-points) to 15 min (120 atoms, 4 k-points) on 16 vCPUs (AMD EPYC), summing to 35 min.", "Together these used 29 vCPU-hours.", "These runs were for 3 cuts of its faces together."]}}